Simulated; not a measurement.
{"formula": "Tl3CeCl7", "space_group": "Cm", "property": "effective masses", "method": {"name": "r²SCAN+rVV10 without spin–orbit coupling or phonons, as the bare bands' conductivity masses, averaged over each edge's carriers at 300 K", "program": "The DFT code and BoltzTraP2 26.3.1"}, "notes": ["A carrier's mass is the harmonic mean over directions.", "The distance to the next band is the least at one k-point, among the states within 0.1 eV of the edge.", "A density-of-states mass gives the effective density of states at 300 K, and can lie under the conductivity mass where a band isn't parabolic.", "Spin–orbit coupling on its heavy atoms can change the masses markedly.", "Values are capped at 50 mₑ. A heavier mass is only rough, and the interpolation's noise can make it far too light.", "Coordinates of k are in the reciprocal axes of the conventional cell.", "The remaining notes are on the crystal's structure and ground state.", "Without spin–orbit coupling, the gap in r²SCAN+rVV10 of a halide of Tl or Pb is typically about 10% too narrow.", "With spin–orbit coupling a gap in r²SCAN+rVV10 is usually too narrow, so it needn't be nearer the real one than the gap without."], "caution": "Some of these results are doubtful; see the notes after them.", "values": {"electron_mass_mₑ": "over 50", "electron_masses_by_direction_mₑ": {"at 18° from the normal to the ab plane": "over 50", "along b": "over 50", "at 18° from a": "over 50"}, "electron_density_of_states_mass_mₑ": 33, "effective_density_of_conduction_states_at_300_K_per_cm3": 4.8e+21, "conduction_bottom_at": "Γ", "distance_to_the_next_conduction_band_eV": 0.02, "hole_mass_mₑ": 2.0, "hole_masses_by_direction_mₑ": {"at 12° from [101]": 1.0, "along [10−1]": 3.2, "along b": 4.5}, "hole_density_of_states_mass_mₑ": 3.7, "effective_density_of_valence_states_at_300_K_per_cm3": 1.8e+20, "valence_top_at": "zone-boundary point k = (0.5, 0.5, 0)", "distance_to_the_next_valence_band_eV": 0.0}, "structure": {"cell": {"a": 8.968, "b": 10.507, "c": 7.331, "beta": 110.27}, "sites": [["Tl", "2a", 0, 0, 0], ["Tl", "4b", 0.0765, 0.245, 0.4477], ["Ce", "2a", 0.4957, 0, 0.9163], ["Cl", "2a", 0.1724, 0, 0.7064], ["Cl", "2a", 0.3845, 0, 0.2073], ["Cl", "2a", 0.6645, 0, 0.6769], ["Cl", "4b", 0.2256, 0.3414, 0.1409], ["Cl", "4b", 0.419, 0.2365, 0.7569]], "relaxed_in": "r²SCAN+rVV10", "starting_structure": "a calculated one from the Alexandria database"}, "ground_state": {"method": "r²SCAN+rVV10", "program": "dft", "energy_above_hull_meV_per_atom": 34, "magnetic_order": "none"}, "notes_on_the_results": {"notes": ["Electrons, whose edge lies at Γ: 150 mₑ at 18° from the normal to the ab plane, 330 along b and 430 at 18° from a, with a harmonic mean of 250. Their density-of-states mass, with all bands and valleys, is 33.4 mₑ. At the edge's own wavevector, the next band lies 0.08 eV higher. Among the states within 0.1 eV of the edge, that vertical distance falls to about 0.02 eV.", "With spin–orbit coupling the conduction bottom is at a point near k = (0.5, 0, −0.5), so the electrons' masses may differ from these.", "The gap of these bands, 1.03 eV, is well under HSE06's with spin–orbit coupling, 1.74, so their edges may be other states than the real ones, or have other shapes.", "The conduction band may be cerium's 4f, which r²SCAN misplaces.", "The remaining notes are on the crystal's structure and ground state.", "The crystal's relaxation moved far from the starting structure."], "on_the_method": {"known_error": "We have no test on bands as narrow as its electrons', whose masses depend strongly on the functional, and whose real carriers often hop as small polarons."}}, "run_times": {"this_property": ["r²SCAN+rVV10 single point with band energies, 5 runs (11 atoms, 36 k-points): from 6 s (bands at 52 k-points) to 43 s (bands at 320 k-points) on 16 vCPUs, summing to 1.9 min.", "r²SCAN+rVV10 single point with band energies, 2 runs (11 atoms, 36 k-points): 8 s (bands at 1 k-point) and 9 s (bands at 10 k-points) on 4 vCPUs (AMD EPYC).", "BoltzTraP2, band interpolation and Boltzmann transport (11 atoms, 10 bands, 576 irreducible k-points): 22 s on 4 vCPUs (Intel Xeon).", "Together these used 33 vCPU-minutes."]}}